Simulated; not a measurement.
{"series": "CHC(CH)N* → CHCCH* + N*, on the clean faces of conductors", "what_changes": "the face", "about": "These values are gathered from the members' own records, and the series may have further members that aren't given here. A pair of members is compared in the methods that have both. The methods disagree on it if two put it in opposite orders, each by more than any stated margin, and it's otherwise too close to tell if one is within that margin. Signs are counted likewise. A percentage is null where the mean size is within the margin. Agreement between methods doesn't show that they're right.", "quantities": [{"quantity": "the reaction's energy, in eV", "methods_and_checks": ["Plane-wave PAW DFT. rev-vdW-DF2 made the structures and vibrations, from starts that learned potentials proposed, and r²SCAN+rVV10, optB88-vdW and RPBE are single points on those structures. optB88-vdW is close kin to rev-vdW-DF2, so their agreement shows little, and RPBE has no dispersion, so it binds large fragments too weakly. A star marks what is adsorbed. Each fragment is alone in its cell on a clean face, where a film that grows is crowded and rough. Energies are electronic, with no zero-point energy unless they say so. Against 9 binding energies of H, O and small molecules on Ru, Rh and Ir, derived from measurements, the mean absolute error was 0.33 eV (29% of the mean size) in rev-vdW-DF2, 0.49 (43%) in r²SCAN+rVV10, 0.33 (29%) in optB88-vdW and 0.29 (25%) in RPBE. In rev-vdW-DF2, all of them were too strong. RPBE's error is mostly that of NH₃ and two alkanes, which it binds too weakly or not at all. In rev-vdW-DF2, 7 differences between them of over 0.2 eV (0.61 on average) were 25% off, and 100% had the right sign. So rev-vdW-DF2 missed our pass mark (0.2 eV and 25%, with differences under 50% off and 85% right in sign). Trends between faces are barely tested. No measured case had a halogen, a precursor or a large ligand, or was on Mo or a compound."], "members": [{"member": "CoSi₂(110)", "rev-vdW-DF2": 1.44, "r²SCAN+rVV10": 1.45, "optB88-vdW": 1.28, "RPBE": 1.28}, {"member": "CoSi₂(111)", "note": "N* moves an atom of the slab by 0.81 Å, so it doesn't simply lie on the face as that was cut.", "rev-vdW-DF2": 1.11, "r²SCAN+rVV10": 0.98, "optB88-vdW": 1.02, "RPBE": 1.17}, {"member": "Mo(111)", "rev-vdW-DF2": -0.63, "r²SCAN+rVV10": -0.6, "optB88-vdW": -0.62, "RPBE": -0.65}], "agreement": {"margin": 0.05, "all methods but RPBE": {"on_each_member's_sign": {"agree": 3, "disagree": 0}, "on_each_pair's_order": {"agree": 3, "disagree": 0}}, "all methods": {"on_each_member's_sign": {"agree": 3, "disagree": 0}, "on_each_pair's_order": {"agree": 3, "disagree": 0}}, "r²SCAN+rVV10 against rev-vdW-DF2": {"on_each_member's_sign": {"agree": 3, "disagree": 0}, "on_each_pair's_order": {"agree": 3, "disagree": 0}, "mean_difference": -0.03, "mean_absolute_difference_as_percent_of_the_mean_size": 5.3, "mean_absolute_difference_in_changes_between_members_as_percent_of_their_mean_size": 7.7}, "optB88-vdW against rev-vdW-DF2": {"on_each_member's_sign": {"agree": 3, "disagree": 0}, "on_each_pair's_order": {"agree": 3, "disagree": 0}, "mean_difference": -0.08, "mean_absolute_difference_as_percent_of_the_mean_size": 8.2, "mean_absolute_difference_in_changes_between_members_as_percent_of_their_mean_size": 8.2}, "RPBE against rev-vdW-DF2": {"on_each_member's_sign": {"agree": 3, "disagree": 0}, "on_each_pair's_order": {"agree": 3, "disagree": 0}, "mean_difference": -0.04, "mean_absolute_difference_as_percent_of_the_mean_size": 7.5, "mean_absolute_difference_in_changes_between_members_as_percent_of_their_mean_size": 10.6}}}, {"quantity": "the barrier, as the rise from the reactants to the highest of them, the top and the products, in eV", "methods_and_checks": ["Plane-wave PAW DFT. rev-vdW-DF2 made the structures and vibrations, from starts that learned potentials proposed, and r²SCAN+rVV10, optB88-vdW and RPBE are single points on those structures. optB88-vdW is close kin to rev-vdW-DF2, so their agreement shows little, and RPBE has no dispersion, so it binds large fragments too weakly. A star marks what is adsorbed. Each fragment is alone in its cell on a clean face, where a film that grows is crowded and rough. Energies are electronic, with no zero-point energy unless they say so. Against 15 barriers of small molecules on Ru, Rh, Ir and NiAl, derived from measurements (three are those of functionals that match molecular beams, one of them RPBE), the mean absolute error was 0.41 eV (46% of the mean size) in rev-vdW-DF2, 0.50 (55%) in r²SCAN+rVV10, 0.35 (39%) in optB88-vdW and 0.16 (18%) in RPBE. On average rev-vdW-DF2 put the 7 from the gas 0.56 eV (77%) too low, the 5 splittings on the surface 0.29 eV (31%) too low and the 3 recombinations 0.28 eV (22%) too high. In rev-vdW-DF2, 29 differences between them of over 0.2 eV (0.87 on average) were 58% off, and 86% had the right sign. So rev-vdW-DF2 missed our pass mark (0.2 eV and 25%, with differences under 50% off and 85% right in sign). RPBE met it. Trends between faces are barely tested. No measured case had a halogen, a precursor or a large ligand, or was on Mo or a silicide."], "members": [{"member": "CoSi₂(110)", "note": "The top moves an atom of the slab by 1.04 Å, so it doesn't simply lie on the face as that was cut.", "rev-vdW-DF2": 1.8, "r²SCAN+rVV10": 1.96, "optB88-vdW": 1.68, "RPBE": 1.81}, {"member": "CoSi₂(111)", "note": "N* moves an atom of the slab by 0.81 Å, so it doesn't simply lie on the face as that was cut. The top moves an atom of the slab by 0.79 Å, so it doesn't simply lie on the face as that was cut. ", "rev-vdW-DF2": 1.75, "r²SCAN+rVV10": 1.79, "optB88-vdW": 1.62, "RPBE": 1.82}, {"member": "Mo(111)", "rev-vdW-DF2": 0.7, "r²SCAN+rVV10": 0.76, "optB88-vdW": 0.68, "RPBE": 0.67}], "agreement": {"margin": 0.05, "all methods but RPBE": {"on_each_member's_sign": {"agree": 3, "disagree": 0}, "on_each_pair's_order": {"agree": 2, "disagree": 0, "too_close_to_tell": 1}}, "all methods": {"on_each_member's_sign": {"agree": 3, "disagree": 0}, "on_each_pair's_order": {"agree": 2, "disagree": 0, "too_close_to_tell": 1}}, "r²SCAN+rVV10 against rev-vdW-DF2": {"on_each_member's_sign": {"agree": 3, "disagree": 0}, "on_each_pair's_order": {"agree": 2, "disagree": 0, "too_close_to_tell": 1}, "mean_difference": 0.0867, "mean_absolute_difference_as_percent_of_the_mean_size": 6.1, "mean_absolute_difference_in_changes_between_members_as_percent_of_their_mean_size": 10.9}, "optB88-vdW against rev-vdW-DF2": {"on_each_member's_sign": {"agree": 3, "disagree": 0}, "on_each_pair's_order": {"agree": 2, "disagree": 0, "too_close_to_tell": 1}, "mean_difference": -0.09, "mean_absolute_difference_as_percent_of_the_mean_size": 6.4, "mean_absolute_difference_in_changes_between_members_as_percent_of_their_mean_size": 10.0}, "RPBE against rev-vdW-DF2": {"on_each_member's_sign": {"agree": 3, "disagree": 0}, "on_each_pair's_order": {"agree": 2, "disagree": 0, "too_close_to_tell": 1}, "mean_difference": 0.0167, "mean_absolute_difference_as_percent_of_the_mean_size": 2.6, "mean_absolute_difference_in_changes_between_members_as_percent_of_their_mean_size": 9.1}}}]}